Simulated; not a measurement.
{"title": "Ti dissolved in ZrSi₂", "series": ["Guests in ZrSi₂, between the sites", "Guests in ZrSi₂, on the Si site", "Guests in ZrSi₂, on the Zr site", "Ti in silicides, between the sites", "Ti in silicides, on a metal's site", "Ti in silicides, on a non-metal's site"], "method": "Plane-wave PAW DFT in our DFT code, in a neutral periodic cell of the ideal crystal, of fixed size, at 0 K, with no zero-point energy or spin–orbit coupling. The learned potential PET-MAD-S 1.6 proposed starting structures, and gives none of the values. r²SCAN relaxed them with quicker settings: a 2×2×2 k-mesh, a smearing of 0.2 eV, coarser grids, larger cores for a host's late metals, and plane waves that fade out around 390 eV. r²SCAN's energies are single points at those structures, on a 5×5×5 mesh (interpolated from a coarser one) with that cutoff at 390 eV and a search for lower electronic and magnetic states, and are extrapolated from a smearing of 0.1 eV to none. PBEsol, RPBE and optB86b-vdW gave single points on the coarse mesh, with spin only where r²SCAN has moments and with those structures stretched to each one's own lattice, and take r²SCAN's correction for the mesh.", "definitions": "A solution energy is that of putting one guest atom in the crystal, and is positive where that costs energy. The guest comes from hexagonal close-packed Ti. A removed host atom goes to a reservoir at either of two limits. Each is where the host meets that pure element (hexagonal close-packed Zr; diamond-cubic Si) or, if that comes first, where the other element's vacancies cost nothing. Each method has its own limits, which are named as in r²SCAN. These are outer bounds, which ignore antisites, the host's other compounds and any that the guest would form. A relaxation volume is by how much the defect would swell the crystal at a fixed shape (which the bulk modulus also assumes), from the cell's pressure. The strain energy is roughly what that swelling would take off the solution energy, and hasn't been taken off. A route's highest saddle includes the making of any vacancy, and so is its activation energy in equilibrium, along its easiest direction. Routes and sites that aren't listed aren't compared, and may be lower.", "known_errors": "These solution energies haven't been checked against measurements. Interstitials' barriers in compounds haven't been checked against measurements. In compounds, activation energies were on average 51% off the measured ones, and 9 of 10 were too high. That misses our mark for the values. In tests, a final mesh 1.6 times as dense moved 9 solution energies by 0.03 eV on average (0.9% of their size, and 0.06 eV at most). Cells of twice the size moved 15 solution energies by 0.05 eV on average (1.4% of their size, and 0.19 eV at most). VASP in our DFT code's place moved 9 solution energies by 0.01 eV on average (0.3% of their size, and 0.03 eV at most).", "host": {"name": "ZrSi₂", "structure": "ZrSi₂ type (C49)", "space_group": "Cmcm (63)", "r²SCAN lattice constants, Å": [3.688, 14.868, 3.666], "r²SCAN bulk modulus, GPa": 133, "supercell": "120 sites, at least 13.93 Å from their images", "formation energy, eV per atom": {"r²SCAN": -0.66, "PBEsol": -0.76, "RPBE": -0.63, "optB86b-vdW": -0.67}, "r²SCAN mean Bader charges, e": {"Zr": 1.44, "Si": -0.72}, "r²SCAN chemical potentials, in eV from the pure elements'": {"Zr-rich (where Si vacancies cost nothing)": {"Zr": -0.4, "Si": -0.79}, "Si-rich": {"Zr": -1.99, "Si": 0.0}}}, "sites": {"on the Zr site": {"solution energy, eV": {"against pure Zr": {"r²SCAN": 0.62, "PBEsol": 0.53, "RPBE": 0.55, "optB86b-vdW": 0.57}, "Zr-rich (where Si vacancies cost nothing)": {"r²SCAN": 0.22, "PBEsol": 0.53, "RPBE": 0.33, "optB86b-vdW": 0.57}, "Si-rich": {"r²SCAN": -1.36, "PBEsol": -1.75, "RPBE": -1.33, "optB86b-vdW": -1.44}}, "agreement": "r²SCAN, PBEsol, RPBE and optB86b-vdW put its value against pure Zr from 0.53 to 0.62 eV, a spread of 15% of r²SCAN's value.", "in r²SCAN": {"guest's nearest atoms' distances, Å": {"Si": [2.67, 2.67, 2.67, 2.67, 2.75, 2.75, 2.75, 2.75, 2.96, 2.96]}, "guest's Bader charge, e": 1.32, "guest's Bader volume, Å³": 10.6, "guest's moment, μB": 0.0, "relaxation volume, Å³": -6.5, "those distances in the perfect crystal, Å": {"Si": [2.72, 2.72, 2.72, 2.72, 2.82, 2.82, 2.82, 2.82, 2.98, 2.98]}, "guest's distance from the site, Å": 0.03, "largest move of a host atom, Å": 0.08, "strain energy of the fixed cell, eV": 0.01, "atoms around the guest (x y z from it, Å)": "Si -1.80 0.79 1.81; Si 1.80 0.78 -1.81; Si 1.80 0.79 1.81; Si -1.80 0.79 -1.81; Si 1.81 -2.06 0.00; Si -1.81 -2.06 0.00; Si 0.00 -2.08 -1.81; Si 0.00 -2.08 1.81; Si -1.82 2.33 0.00; Si 1.82 2.33 0.00"}}, "on the Si site": {"solution energy, eV": {"against pure Si": {"r²SCAN": 0.52, "PBEsol": 0.78, "RPBE": 0.61, "optB86b-vdW": 0.64}, "Zr-rich (where Si vacancies cost nothing)": {"r²SCAN": -0.27, "PBEsol": -0.36, "RPBE": -0.22, "optB86b-vdW": -0.37}, "Si-rich": {"r²SCAN": 0.52, "PBEsol": 0.78, "RPBE": 0.61, "optB86b-vdW": 0.64}}, "agreement": "r²SCAN, PBEsol, RPBE and optB86b-vdW put its value against pure Si from 0.52 to 0.78 eV, a spread of 50% of r²SCAN's value.", "in r²SCAN": {"guest's nearest atoms' distances, Å": {"Si": [2.69, 2.69, 2.77, 2.77, 2.77, 2.77], "Zr": [2.76, 2.76, 2.76, 2.76]}, "guest's Bader charge, e": 0.9, "guest's Bader volume, Å³": 11.7, "guest's moment, μB": 0.0, "relaxation volume, Å³": 5.6, "those distances in the perfect crystal, Å": {"Si": [2.39, 2.39], "Zr": [2.72, 2.72, 2.72, 2.72, 2.98, 2.98]}, "guest's distance from the site, Å": 0.85, "largest move of a host atom, Å": 0.33, "strain energy of the fixed cell, eV": 0.01, "atoms around the guest (x y z from it, Å)": "Si 0.00 2.09 1.69; Si 0.00 2.09 -1.69; Zr 1.95 0.07 1.96; Zr -1.95 0.07 -1.96; Zr -1.95 0.07 1.96; Zr 1.95 0.07 -1.96; Si 0.00 -2.04 1.87; Si 0.00 -2.04 -1.87; Si 1.87 -2.04 0.00; Si -1.87 -2.04 0.00", "each Wyckoff site's energy over the lowest, with the quicker settings, eV": [["4c", 0.0], ["4c", 0.88]]}}, "added, as an interstitial": {"solution energy, eV": {"r²SCAN": 1.58, "PBEsol": 1.78, "RPBE": 1.64, "optB86b-vdW": 1.65}, "agreement": "r²SCAN, PBEsol, RPBE and optB86b-vdW put it from 1.58 to 1.78 eV, a spread of 13% of r²SCAN's value.", "in r²SCAN": {"form": "The guest lies off the sites, 2.0 Å from the nearest.", "guest's nearest atoms' distances, Å": {"Si": [2.33, 2.33, 2.34, 2.34, 2.39], "Zr": [2.85, 2.95, 2.95, 2.95, 2.95]}, "guest's Bader charge, e": 0.9, "guest's Bader volume, Å³": 9.7, "guest's moment, μB": 0.0, "relaxation volume, Å³": 24.0, "atoms around the guest (x y z from it, Å)": "Si 0.00 0.88 -2.16; Si 0.00 0.88 2.16; Si -2.18 0.86 0.00; Si 2.18 0.86 0.00; Si 0.00 -2.39 0.00; Zr 0.00 2.85 0.00; Zr -1.86 -1.33 -1.87; Zr -1.86 -1.33 1.87; Zr 1.86 -1.33 -1.87; Zr 1.86 -1.33 1.87", "strain energy of the fixed cell, eV": 0.12}}}, "compared": {"Zr-rich (where Si vacancies cost nothing)": {"lowest of these sites": {"r²SCAN": "Si site", "PBEsol": "Si site", "RPBE": "Si site", "optB86b-vdW": "Si site"}, "each route's highest saddle over the guest on its lowest site, eV": {"as an interstitial": {"r²SCAN": 3.76, "PBEsol": 3.89, "RPBE": 3.66, "optB86b-vdW": 3.91}, "by Zr vacancies": {"r²SCAN": 8.49, "PBEsol": 9.66, "RPBE": 8.17, "optB86b-vdW": 9.22}}, "lowest of these routes": {"r²SCAN": "as an interstitial", "PBEsol": "as an interstitial", "RPBE": "as an interstitial", "optB86b-vdW": "as an interstitial"}}, "Si-rich": {"lowest of these sites": {"r²SCAN": "Zr site", "PBEsol": "Zr site", "RPBE": "Zr site", "optB86b-vdW": "Zr site"}, "each route's highest saddle over the guest on its lowest site, eV": {"as an interstitial": {"r²SCAN": 4.86, "PBEsol": 5.28, "RPBE": 4.78, "optB86b-vdW": 4.99}, "by Zr vacancies": {"r²SCAN": 6.42, "PBEsol": 6.5, "RPBE": 5.96, "optB86b-vdW": 6.27}}, "lowest of these routes": {"r²SCAN": "as an interstitial", "PBEsol": "as an interstitial", "RPBE": "as an interstitial", "optB86b-vdW": "as an interstitial"}}}, "run_times": ["r²SCAN relaxation of the perfect supercell, in our DFT code (120 atoms): 83 s on 16 vCPUs (AMD EPYC).", "r²SCAN single points at the full cutoff, on the fine mesh with a search for lower electronic states, and on the coarse mesh, in our DFT code, 7 runs (120 to 121 atoms): 26 to 38 s each on one H100.", "single points in PBEsol, RPBE, optB86b-vdW, in our DFT code, 4 runs (120 to 121 atoms): 9 to 24 s each on one H100.", "relaxations of a reference crystal or molecule in each functional, in our DFT code, 8 runs (2 to 8 atoms): 5 to 55 s each on 8 vCPUs (AMD EPYC).", "a search for single sites' forms with the learned potential PET-MAD-S 1.6, which only proposes structures, 2 runs (120 atoms): 81 to 174 s each on 4 vCPUs (AMD EPYC).", "r²SCAN relaxations of one site, in our DFT code, 2 runs (120 atoms): 190 to 1,869 s each on 8 vCPUs (AMD EPYC 9755).", "a search for forms and paths with the learned potential PET-MAD-S 1.6, which only proposes structures (121 atoms): 1,481 s on 8 vCPUs (AMD EPYC).", "a stretch of the search for the lowest path, which is many r²SCAN relaxations and elastic bands, in our DFT code (121 atoms): 507 s on one H100."]}